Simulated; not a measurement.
{"material": "amorphous Ge₄₄Te₅₆ oxide", "family": "optical oxide films and glasses", "design": {"base": "Te", "second": "Ge", "second_percent": 44, "third": null, "third_percent": 0, "fourth": null, "fourth_percent": 0}, "nominal_atomic_percent": {"Ge": 14.67, "O": 66.67, "Te": 18.67}, "method": "One cell of this glass, which learned potentials quenched from the melt and DFT then relaxed. One cell's values scatter about the glass's. Springs kept the hot anions from pairing. So fast a quench leaves more disorder than a real glass has, and the composition may really crystallise or unmix. VASP then calculated the cells in r²SCAN+rVV10 at one k-point, without spin. A cell counts as relaxed if no force is over 0.15 eV/Å. A learned potential proposes how the ions follow a strain or a field, and directions in which it slides are pinned. That can leave one cell's modulus a fifth too high. The moduli are Voigt's averages, an upper bound. Neighbours are counted within 1.32 times the cation's usual distance to its three nearest anions, and their means are over the cations. The mean bond length averages each kind of bond's median. The formation energy is from the elements' crystals and molecules, whose runs had their own cutoff and k-meshes, with no correction. The electrons' responses are plain r²SCAN's. The spectrum is of independent electrons on a finer mesh, with the empty bands raised by HSE06's shift. Tauc's line is fitted where α is 30,000 to 200,000 per cm, and no gap is given where it ends well below the cells' lowest transitions. The index is at 633 nm, from ε∞ in a finite field, with that spectrum's dispersion.", "check_against_measurements": {"summary": "Against measurements on dense films and bulk glasses of oxides and oxynitrides, this method's mean error, and its root-mean-square error in a change, were: density 1% low and 5% (45 cases); Young's modulus 18% low and 21% (29 cases); index 1% high and 3% (34 cases); dielectric constant κ 3% low and 37% (76 cases); Tauc gap 13% low and 23% (31 cases, and 1 with no value). Over amorphous materials of all sorts, they were 1% high and 2% for 50 bond lengths, and 1% high and 13% for 53 coordination numbers. No formation energy or thermal conductivity was compared.", "properties": {"density": {"bar": "met", "least_change_taken_as_resolved": "12%"}, "Young's modulus": {"bar": "missed, with an error in a change of 21% (23% among films), against a bar of 11% and 64% for predicting no change", "least_change_taken_as_resolved": "26%"}, "refractive index": {"bar": "missed, with an error in a change of 4.1% among films, against a bar of 3.5% and 19% for predicting no change", "least_change_taken_as_resolved": "7%"}, "dielectric constant κ": {"bar": "missed, with an error in a change of 37% (45% among films), against a bar of 15% and 90% for predicting no change", "least_change_taken_as_resolved": "57%"}, "Tauc gap": {"bar": "missed, with an error in a change of 23%, against a bar of 9% and 39% for predicting no change", "least_change_taken_as_resolved": "26%"}, "mean bond length": {"bar": "missed, with an error in a change of 2.7% among films, against a bar of 2% and 22% for predicting no change", "least_change_taken_as_resolved": "4%"}, "mean coordination number": {"bar": "missed, with an error in a change of 13% (15% among films), against a bar of 10% and 69% for predicting no change", "least_change_taken_as_resolved": "17%"}}}, "atoms_in_the_cell": {"Ge": 15, "O": 68, "Te": 19}, "density_g_per_cm3": 5.211, "youngs_modulus_gpa": 63.132, "mean_coordination": 4.235, "mean_bond_length_angstrom": 1.886, "formation_energy_ev_per_atom": -1.377, "static_dielectric_constant": 16.874, "refractive_index": 2.05, "tauc_gap_ev": 3.762, "bulk_modulus_gpa": 41.471, "shear_modulus_gpa": 25.328, "electronic_dielectric_constant": 4.003, "hse06_gap_between_levels_at_gamma_ev": 3.841, "failures": [], "structure_from_the_learned_potential": {"cubic_cell_side_angstrom": 11.301, "positions_angstrom": {"Ge": [[0.913, 1.889, 1.225], [8.066, 6.254, 4.951], [5.619, 4.307, 4.614], [3.704, 6.15, 2.84], [3.809, 9.5, 4.782], [4.567, 2.325, 8.536], [10.673, 8.311, 9.357], [1.906, 4.867, 0.553], [3.831, 2.345, 5.528], [3.467, 7.306, 7.168], [3.301, 10.487, 7.621], [2.81, 4.759, 8.756], [8.625, 10.947, 9.305], [10.612, 6.74, 6.92], [2.526, 0.493, 10.11]], "O": [[10.881, 0.82, 5.433], [10.054, 9.975, 9.136], [0.723, 9.59, 5.217], [5.97, 3.824, 11.24], [8.623, 3.06, 10.409], [6.953, 5.031, 5.503], [10.966, 4.171, 9.733], [4.449, 4.08, 8.507], [3.841, 4.0, 4.814], [1.223, 6.479, 0.427], [2.776, 4.332, 10.48], [3.318, 10.775, 5.894], [6.318, 2.018, 8.5], [8.726, 0.872, 8.075], [1.123, 1.181, 10.843], [4.1, 7.529, 1.828], [1.781, 3.49, 8.146], [4.063, 1.351, 4.009], [6.024, 3.267, 3.179], [9.507, 5.427, 0.669], [8.956, 6.64, 6.396], [10.491, 1.353, 1.211], [4.822, 10.847, 8.408], [3.277, 4.898, 1.676], [0.256, 6.807, 5.33], [3.791, 1.649, 7.15], [6.856, 0.403, 6.003], [2.534, 1.173, 1.683], [11.208, 10.558, 2.844], [6.688, 5.92, 9.415], [10.572, 4.059, 4.996], [5.255, 8.414, 9.503], [5.222, 5.805, 3.611], [3.302, 10.288, 10.73], [10.116, 6.69, 8.769], [5.189, 6.823, 7.345], [5.408, 9.793, 4.147], [8.847, 5.584, 3.509], [3.629, 7.927, 5.447], [2.184, 6.415, 3.672], [5.697, 2.802, 5.812], [5.981, 9.27, 0.671], [0.547, 2.245, 3.121], [6.297, 9.175, 6.705], [1.017, 8.628, 9.891], [7.256, 9.861, 9.244], [3.902, 1.648, 10.02], [2.912, 8.812, 7.878], [0.789, 3.653, 1.063], [1.97, 2.312, 5.486], [8.516, 2.56, 4.086], [9.795, 8.088, 10.938], [2.724, 5.793, 6.513], [2.019, 0.05, 8.474], [11.189, 8.351, 7.494], [2.685, 9.666, 3.4], [1.284, 9.059, 1.219], [9.171, 4.125, 7.964], [5.442, 1.156, 1.622], [8.513, 0.335, 10.942], [7.331, 7.777, 4.547], [8.301, 8.063, 1.802], [9.221, 9.655, 6.024], [7.868, 2.407, 1.544], [6.496, 6.391, 0.777], [8.438, 11.219, 2.49], [0.227, 5.168, 7.137], [2.93, 6.489, 8.834]], "Te": [[6.581, 7.801, 8.154], [6.198, 7.928, 1.945], [9.803, 3.818, 3.361], [9.865, 7.139, 1.288], [9.119, 4.909, 9.768], [11.104, 3.443, 7.923], [10.867, 10.324, 6.56], [2.275, 8.164, 11.2], [9.803, 10.903, 1.26], [0.908, 8.969, 3.29], [1.173, 0.97, 4.389], [7.201, 9.703, 5.119], [7.126, 2.177, 11.089], [5.405, 5.565, 10.714], [1.446, 5.308, 5.167], [4.055, 2.252, 2.288], [7.426, 1.943, 6.863], [7.113, 1.54, 3.112], [5.446, 10.249, 10.196]]}}, "structure_relaxed_by_dft": {"cubic_cell_side_angstrom": 11.361, "positions_angstrom": {"Ge": [[0.952, 1.89, 1.256], [8.121, 6.309, 4.982], [5.662, 4.337, 4.674], [3.732, 6.162, 2.889], [3.786, 9.512, 4.839], [4.577, 2.331, 8.574], [10.728, 8.371, 9.377], [1.953, 4.882, 0.55], [3.86, 2.344, 5.559], [3.483, 7.327, 7.243], [3.307, 10.524, 7.68], [2.824, 4.775, 8.794], [8.661, 10.988, 9.346], [10.706, 6.752, 6.966], [2.566, 0.475, 10.183]], "O": [[10.974, 0.829, 5.456], [10.124, 10.058, 9.164], [0.651, 9.638, 5.207], [5.974, 3.845, 11.26], [8.619, 3.106, 10.416], [7.011, 5.079, 5.544], [11.022, 4.186, 9.781], [4.462, 4.092, 8.526], [3.87, 4.005, 4.839], [1.242, 6.495, 0.41], [2.805, 4.338, 10.524], [3.295, 10.805, 5.945], [6.339, 2.031, 8.55], [8.724, 0.87, 8.119], [1.158, 1.141, 10.945], [4.099, 7.583, 1.909], [1.778, 3.49, 8.214], [4.107, 1.338, 4.045], [6.082, 3.306, 3.227], [9.554, 5.505, 0.61], [9.051, 6.679, 6.411], [10.558, 1.405, 1.188], [4.842, 10.887, 8.457], [3.348, 4.948, 1.654], [0.368, 6.835, 5.436], [3.813, 1.635, 7.183], [6.833, 0.389, 6.078], [2.612, 1.187, 1.682], [11.316, 10.627, 2.802], [6.731, 6.028, 9.564], [10.66, 4.118, 4.951], [5.286, 8.474, 9.521], [5.247, 5.839, 3.684], [3.37, 10.322, 10.769], [10.266, 6.69, 8.815], [5.22, 6.867, 7.424], [5.405, 9.804, 4.226], [8.896, 5.638, 3.516], [3.61, 7.93, 5.505], [2.192, 6.379, 3.709], [5.731, 2.823, 5.862], [5.88, 9.242, 0.622], [0.595, 2.211, 3.126], [6.336, 9.183, 6.746], [1.006, 8.658, 9.971], [7.297, 9.888, 9.293], [3.925, 1.654, 10.07], [2.909, 8.844, 7.935], [0.844, 3.664, 1.081], [1.995, 2.306, 5.493], [8.586, 2.643, 4.058], [9.778, 8.152, 10.917], [2.767, 5.78, 6.592], [2.035, 0.038, 8.547], [11.196, 8.424, 7.52], [2.676, 9.693, 3.446], [1.323, 9.078, 1.224], [9.26, 4.143, 7.997], [5.497, 1.216, 1.668], [8.578, 0.349, 10.985], [7.435, 7.86, 4.565], [8.245, 8.084, 1.682], [9.238, 9.811, 6.056], [7.894, 2.487, 1.526], [6.398, 6.355, 0.896], [8.505, 11.358, 2.437], [0.228, 5.14, 7.166], [2.941, 6.515, 8.903]], "Te": [[6.613, 7.844, 8.219], [6.159, 7.975, 1.948], [9.859, 3.905, 3.339], [9.845, 7.231, 1.213], [9.193, 4.935, 9.777], [11.18, 3.442, 7.981], [10.914, 10.385, 6.574], [2.266, 8.165, 11.257], [9.853, 11.031, 1.203], [0.896, 9.034, 3.279], [1.193, 0.956, 4.421], [7.196, 9.763, 5.167], [7.148, 2.24, 11.142], [5.414, 5.599, 10.795], [1.501, 5.305, 5.232], [4.083, 2.262, 2.346], [7.433, 1.92, 6.916], [7.183, 1.623, 3.107], [5.457, 10.293, 10.241]]}}, "run_times": ["melt and quench on the learned potential PET-MAD-S 1.6 (with VASP's single points, to correct its pressure), 6 runs (102 atoms): 8,088 to 11,923 s each on 4 vCPUs (AMD EPYC).", "r²SCAN+rVV10 relaxation in VASP, 6 runs (102 atoms): 721 to 1,870 s each on 16 vCPUs (AMD EPYC, Intel Xeon).", "r²SCAN response to a field in VASP, 4 runs (102 atoms): 2,164 to 2,765 s each on 16 vCPUs (AMD EPYC).", "r²SCAN+rVV10 force constants in VASP, 4 runs (102 atoms): 874 to 1,802 s each on 16 vCPUs (AMD EPYC, Intel Xeon).", "r²SCAN+rVV10 elastic constants in VASP, 6 runs (102 atoms): 2,130 to 4,126 s each on 16 vCPUs (AMD EPYC).", "HSE06 levels in VASP, 4 runs (102 atoms): 260 to 365 s each on 16 vCPUs (AMD EPYC, Intel Xeon).", "r²SCAN optical spectrum in VASP, 4 runs (102 atoms): 451 to 1,703 s each on 16 vCPUs (AMD EPYC, Intel Xeon).", "r²SCAN response to a field in VASP (again, by damped steps, as the Born charges had missed their sum rule) (102 atoms): 5,111 s on 16 vCPUs (AMD EPYC)."]}